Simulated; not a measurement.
{"formula": "ZrPtGe", "space_group": "Pnma", "property": "relaxed structure and formation energy", "method": {"name": "r²SCAN", "program": "our DFT code", "known_error": "On alloys and other crystals with few anions or none in our tests, it missed measured formation enthalpies by 0.05 eV per atom and volumes by 1.5% on average. Its competing phases and elements may have used one too. Put on one zero, their energies agreed within 0.13 meV per atom in nine of ten, but about one magnetic run in fifty ended in another state."}, "notes": ["A learned potential took the relaxation's first steps, and DFT finished it. No distortion of lower symmetry was looked for, except any that an order of spins or orbitals brings, so the crystal may be unstable against one.", "The values with spin–orbit coupling rest on a further run, with no atom moved. All the others leave it out. In our tests on six compounds, our DFT code and VASP differed by 0.01 eV per atom on average in the coupling's effect on the formation energy.", "The hull is built from a list of measured and predicted phases of these elements, in the same method. Most of those were relaxed by a learned potential and then loosely by DFT, which in a few left the potential's cell as it was.", "In our tests the cohesive energies of 22 transition metals missed by 0.4 eV per atom on average, and a compound carries its elements' errors in proportion.", "The states at the Fermi level are averaged over about 0.1 eV.", "The formation energy is relative to ω-Zr (lower in r²SCAN than its usual form), fcc Pt and diamond Ge.", "A real form can lie above another if it is made at high pressure or temperature. DFT can also misrank two forms, as r²SCAN puts rutile above anatase, and hcp Co above bcc."], "structure": {"cell": {"a": 6.694, "b": 3.987, "c": 7.699}, "sites": [["Zr", "4c", 0.0271, 0.25, 0.1831], ["Pt", "4c", 0.1443, 0.25, 0.5642], ["Ge", "4c", 0.2543, 0.25, 0.8791]], "relaxed_in": "r²SCAN", "before_relaxation": {"source": "a measured one from the Crystallography Open Database", "space_group": "Pnma", "cell": {"a": 6.658, "b": 3.975, "c": 7.665}, "sites": [["Zr", "4c", 0.0271, 0.25, 0.1827], ["Pt", "4c", 0.1447, 0.25, 0.5633], ["Ge", "4c", 0.255, 0.25, 0.8786]]}}, "values": {"formation_energy_eV_per_atom": -1.064, "energy_above_hull_meV_per_atom": 58, "cohesive_energy_eV_per_atom": 6.15, "band_gap_eV": 0.0, "states_at_fermi_level_per_eV_per_atom": 0.07, "unenhanced_sommerfeld_coefficient_mJ_per_K2_per_mol_of_atoms": 0.16, "density_g_per_cm3": 11.6, "volume_Å3_per_atom": 17.13, "magnetic_order": "none", "formation_energy_with_spin_orbit_eV_per_atom": -1.05, "band_gap_with_spin_orbit_eV": 0.0, "states_at_fermi_level_with_spin_orbit_per_eV_per_atom": 0.07, "dimensions_of_bonding": 3, "is_polar": false, "nearest_neighbours_Å": {"Pt–Ge": 2.53, "Zr–Ge": 2.78}, "neighbours": {"Zr": "5 Ge (2 at 2.78, 1 at 2.79 and 2 at 2.90 Å), 6 Pt at 3.01 to 3.19 Å and 4 Zr (2 at 3.47 and 2 at 3.50 Å)", "Pt": "4 Ge (1 at 2.53, 2 at 2.54 and 1 at 2.65 Å), 2 Pt at 2.95 Å and 6 Zr at 3.01 to 3.19 Å [distorted cuboctahedron]", "Ge": "4 Pt (1 at 2.53, 2 at 2.54 and 1 at 2.65 Å) and 5 Zr (2 at 2.78, 1 at 2.79 and 2 at 2.90 Å)"}, "shortest_distances_of_other_pairs_Å": {"Ge–Ge": 3.89}, "lowest_mixture_of_other_formulas": [{"formula": "ZrPt3", "space_group": "P6_3/mmc", "share_of_atoms": 0.444, "formation_energy_eV_per_atom": -1.119, "structure_is_from": "the Materials Project"}, {"formula": "ZrGe2", "space_group": "Cmcm", "share_of_atoms": 0.333, "formation_energy_eV_per_atom": -0.625, "structure_is_from": "the Materials Project"}, {"formula": "ZrGe", "space_group": "Pnma", "share_of_atoms": 0.222, "formation_energy_eV_per_atom": -0.875, "structure_is_from": "the Materials Project"}], "energy_above_that_mixture_meV_per_atom": -164}, "measured": ["Measured at 295 K: a = 6.658 Å, b = 3.975 Å and c = 7.665 Å (Ackerbauer et al., Zeitschrift für Kristallographie - New Crystal Structures 225, 7, 2010; COD 8103046). The relaxed volume is 1.3% larger. In the measured cell, the relaxed fractional coordinates put every atom within 0.01 Å of its measured place.", "Measured: volume 16.91 Å³/atom (295 K, diffraction)."], "notes_on_the_results": {"notes": ["The crystal lies 58 meV per atom above another structure of this formula, one built by analogy with a form of TiPtGe, in space group F-43m. That structure has a formation energy of −1.122 eV per atom and 19.6 Å³ per atom, and is listed with 3 atoms in its primitive cell. On its own mesh of k-points, that structure's gap is 1.4 eV in r²SCAN.", "The relaxed crystal is itself among the listed phases, one from the Materials Project, and the Materials Project or the COD lists a sample in its space group.", "No lower state came from starting with parallel spins.", "It has no gap, as the valence and conduction bands overlap, by at least 0.33 eV.", "With spin–orbit coupling it has no gap, as the valence and conduction bands overlap by at least 0.24 eV. Without it there is none, as they overlap by at least 0.33 eV. The two overlaps come from different k-points, so a change in them needn't all be the coupling's."]}, "run_times": {"relaxation_and_ground_state": ["Our DFT code, r²SCAN single point, 4 runs (12 atoms): from 8 s (54 k-points, spin-polarised) to 24 s (168 k-points, spin-polarised, light settings) on 4 vCPUs (AMD EPYC), summing to 65 s.", "Our DFT code, r²SCAN single point (12 atoms, 450 k-points): 10 s on 16 vCPUs (AMD EPYC).", "Our DFT code, r²SCAN relaxation (12 atoms, 200 k-points, 5 steps): 9 s on 16 vCPUs (AMD EPYC).", "Our DFT code, r²SCAN single point with band energies, 2 runs (12 atoms, 224 k-points): 16 s (bands at 210 k-points) and 22 s (bands at 627 k-points) on 16 vCPUs (AMD EPYC).", "Our DFT code, r²SCAN single point with band energies, 2 runs (12 atoms, 224 k-points): 19 s (bands at 17 k-points) and 19 s (bands at 7 k-points) on 4 vCPUs (AMD EPYC).", "Our DFT code, r²SCAN single point with density of states (12 atoms, 108 k-points, 864-point k-mesh for the density of states): 10 s on 16 vCPUs (AMD EPYC).", "Our DFT code, r²SCAN+SOC single point with density of states (12 atoms, 108 k-points, 864-point k-mesh for the density of states): 42 s on 16 vCPUs (AMD EPYC).", "Our DFT code, r²SCAN+SOC single point with band energies (12 atoms, 108 k-points, bands at 15 k-points): 17 s on 16 vCPUs (AMD EPYC).", "Together these used 40 vCPU-minutes."]}}